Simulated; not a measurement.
{"material": "amorphous Hf₀.₇B₀.₃O₁.₈₅ on GaN", "family": "amorphous insulators on GaN and silicon carbide", "design": {"channel": "GaN", "host": "Hf", "guest": "B", "share": 0.3, "nitrogen": 0}, "what": "one periodic stack of amorphous Hf₀.₇B₀.₃O₁.₈₅ and GaN(0001), with two interfaces", "formula": "Ga120Hf28B12H18N120O83", "method": "Quenched from the melt with the learned potential PET-MAD, and partly relaxed in r²SCAN with the channel's inner planes held. The barriers use this stack's line-up, HSE06 edges for the channel, and dielectric-dependent PBE0 edges for the vibrating glass. The channel is two mirrored halves, whose backs are capped with hydrogen and face each other across a gap.", "check_against_measurements": {"summary": "Barriers for holes were compared with 18 photoemission values from three groups, mostly of simple oxides on GaN. A change of insulator within one group's values was 0.63 eV off, against 1.03 eV for predicting no change, but among the metal oxides alone it was hardly better than predicting no change. Barriers for electrons failed the same check (1.6 eV off, no better than no change), and oxynitrides, the interface's own dipole and the other properties are unchecked.", "properties": {"barrier for holes": {"bar": "missed, with an error in a change of 0.63 eV, where 0.5 was allowed and predicting no change gives 1.03", "least_change_taken_as_resolved": "0.65 eV"}}, "failed": {"barrier for electrons": "an error in a change of 1.63 eV, against a bar of 0.50 and 1.60 for predicting no change"}}, "known_limit": "Against 12 measured cases on GaN and SiC, ten of this method's conduction edges were within about 0.8 eV, as often high as low. MgO's was about 3 eV too low, and that of an oxide of Al and Ti 1.5 eV too high. So a change in the barrier for electrons between insulators was no better than predicting none.", "caveats": ["By our own rule, a cell is partly crystallised if its cations' strongest Bragg peak is over half a perfect crystal's. Glassy ones have 0.15 to 0.4 of it, and some lie between.", "The hybrid's gaps of these glasses can miss those of real films by about 2 eV either way. Silica's is 9.9 eV against a measured 8.9 (Afanas'ev and Stesmans, 2000), and MgO's barriers on GaN are 2.3 eV for holes and 0.1 for electrons, against a measured 1.2 and 2.8 (Supardan and colleagues, 2019)."], "against_photoemission": "This very pair wasn't compared. In the check's HfO₂ on GaN, the barrier for holes is 0.31 eV above the median of 2 series of measurements (whose values span 1.3 eV). This design may miss by another amount.", "quench_ps": 13.8, "partly_crystallised": false, "strongest_bragg_peak_of_the_cations": 0.318, "barriers_ev": {"electrons": 2.49, "holes": 1.168}, "r2scan_gap_at_one_k_point_ev": 2.196, "largest_force_left_ev_angstrom": 0.15, "structure_from_learned_potential": {"lattice_angstrom": [[9.567, 5.524, 0.0], [-9.567, 5.524, 0.0], [0.0, 0.0, 46.497]], "sites_fractional": [["Ga", 0.9974, 0.4926, 0.6017], ["Ga", 0.1746, 0.832, 0.6041], ["Ga", 0.9999, 0.9971, 0.6045], ["Ga", 0.1625, 0.3273, 0.6051], ["Ga", 0.3262, 0.6563, 0.6009], ["Ga", 0.33, 0.1651, 0.604], ["Ga", 0.4945, 0.4959, 0.6007], ["Ga", 0.6663, 0.8299, 0.6013], ["Ga", 0.4978, 0.0002, 0.6003], ["Ga", 0.6659, 0.3301, 0.604], ["Ga", 0.8317, 0.6618, 0.6017], ["Ga", 0.8288, 0.1599, 0.6031], ["N", 0.1629, 0.6616, 0.589], ["N", 0.3314, 0.0008, 0.5886], ["N", 0.1627, 0.1633, 0.5895], ["N", 0.3269, 0.4901, 0.588], ["N", 0.4962, 0.8285, 0.5899], ["N", 0.5, 0.3311, 0.5903], ["N", 0.6643, 0.6619, 0.5885], ["N", 0.8334, 0.9959, 0.589], ["N", 0.6656, 0.1651, 0.5889], ["N", 0.8311, 0.4953, 0.5889], ["N", 0.0034, 0.8301, 0.5915], ["N", 0.9969, 0.3253, 0.5895], ["Ga", 0.1658, 0.6663, 0.5472], ["Ga", 0.3323, 0.0005, 0.5471], ["Ga", 0.166, 0.1667, 0.548], ["Ga", 0.3316, 0.4976, 0.5468], ["Ga", 0.4997, 0.8326, 0.5473], ["Ga", 0.5, 0.3323, 0.5478], ["Ga", 0.6665, 0.6661, 0.5468], ["Ga", 0.8344, 0.0002, 0.5474], ["Ga", 0.6674, 0.1673, 0.5472], ["Ga", 0.8328, 0.4989, 0.5473], ["Ga", 0.0012, 0.8338, 0.5483], ["Ga", 0.0002, 0.3319, 0.5477], ["N", 0.0, 0.5, 0.5338], ["N", 0.1667, 0.8333, 0.5338], ["N", 0.0, 0.0, 0.5338], ["N", 0.1667, 0.3333, 0.5338], ["N", 0.3333, 0.6667, 0.5338], ["N", 0.3333, 0.1667, 0.5338], ["N", 0.5, 0.5, 0.5338], ["N", 0.6667, 0.8333, 0.5338], ["N", 0.5, 0.0, 0.5338], ["N", 0.6667, 0.3333, 0.5338], ["N", 0.8333, 0.6667, 0.5338], ["N", 0.8333, 0.1667, 0.5338], ["Ga", 0.0, 0.5, 0.4917], ["Ga", 0.1667, 0.8333, 0.4917], ["Ga", 0.0, 0.0, 0.4917], ["Ga", 0.1667, 0.3333, 0.4917], ["Ga", 0.3333, 0.6667, 0.4917], ["Ga", 0.3333, 0.1667, 0.4917], ["Ga", 0.5, 0.5, 0.4917], ["Ga", 0.6667, 0.8333, 0.4917], ["Ga", 0.5, 0.0, 0.4917], ["Ga", 0.6667, 0.3333, 0.4917], ["Ga", 0.8333, 0.6667, 0.4917], ["Ga", 0.8333, 0.1667, 0.4917], ["N", 0.1667, 0.6667, 0.4779], ["N", 0.3333, 1.0, 0.4779], ["N", 0.1667, 0.1667, 0.4779], ["N", 0.3333, 0.5, 0.4779], ["N", 0.5, 0.8333, 0.4779], ["N", 0.5, 0.3333, 0.4779], ["N", 0.6667, 0.6667, 0.4779], ["N", 0.8333, 1.0, 0.4779], ["N", 0.6667, 0.1667, 0.4779], ["N", 0.8333, 0.5, 0.4779], ["N", 0.0, 0.8333, 0.4779], ["N", 1.0, 0.3333, 0.4779], ["Ga", 0.1667, 0.6667, 0.4359], ["Ga", 0.3333, 1.0, 0.4359], ["Ga", 0.1667, 0.1667, 0.4359], ["Ga", 0.3333, 0.5, 0.4359], ["Ga", 0.5, 0.8333, 0.4359], ["Ga", 0.5, 0.3333, 0.4359], ["Ga", 0.6667, 0.6667, 0.4359], ["Ga", 0.8333, 1.0, 0.4359], ["Ga", 0.6667, 0.1667, 0.4359], ["Ga", 0.8333, 0.5, 0.4359], ["Ga", 0.0, 0.8333, 0.4359], ["Ga", 1.0, 0.3333, 0.4359], ["N", 0.0, 0.5, 0.4221], ["N", 0.1667, 0.8333, 0.4221], ["N", 0.0, 0.0, 0.4221], ["N", 0.1667, 0.3333, 0.4221], ["N", 0.3333, 0.6667, 0.4221], ["N", 0.3333, 0.1667, 0.4221], ["N", 0.5, 0.5, 0.4221], ["N", 0.6667, 0.8333, 0.4221], ["N", 0.5, 0.0, 0.4221], ["N", 0.6667, 0.3333, 0.4221], ["N", 0.8333, 0.6667, 0.4221], ["N", 0.8333, 0.1667, 0.4221], ["Ga", 0.0, 0.5, 0.38], ["Ga", 0.1667, 0.8333, 0.38], ["Ga", 0.0, 0.0, 0.38], ["Ga", 0.1667, 0.3333, 0.38], ["Ga", 0.3333, 0.6667, 0.38], ["Ga", 0.3333, 0.1667, 0.38], ["Ga", 0.5, 0.5, 0.38], ["Ga", 0.6667, 0.8333, 0.38], ["Ga", 0.5, 0.0, 0.38], ["Ga", 0.6667, 0.3333, 0.38], ["Ga", 0.8333, 0.6667, 0.38], ["Ga", 0.8333, 0.1667, 0.38], ["N", 0.1667, 0.6667, 0.3662], ["N", 0.3333, 1.0, 0.3662], ["N", 0.1667, 0.1667, 0.3662], ["N", 0.3333, 0.5, 0.3662], ["N", 0.5, 0.8333, 0.3662], ["N", 0.5, 0.3333, 0.3662], ["N", 0.6667, 0.6667, 0.3662], ["N", 0.8333, 1.0, 0.3662], ["N", 0.6667, 0.1667, 0.3662], ["N", 0.8333, 0.5, 0.3662], ["N", 0.0, 0.8333, 0.3662], ["N", 1.0, 0.3333, 0.3662], ["H", 0.3333, 1.0, 0.3443], ["H", 0.1667, 0.1667, 0.3443], ["H", 0.3333, 0.5, 0.3443], ["H", 0.5, 0.8333, 0.3443], ["H", 0.6667, 0.6667, 0.3443], ["H", 0.6667, 0.1667, 0.3443], ["H", 0.8333, 0.5, 0.3443], ["H", 0.0, 0.8333, 0.3443], ["H", 1.0, 0.3333, 0.3443], ["Ga", 0.0012, 0.5062, 0.0013], ["Ga", 0.1712, 0.8403, 0.0005], ["Ga", 0.9999, 0.9999, 0.9993], ["Ga", 0.1668, 0.3332, 0.999], ["Ga", 0.3322, 0.6667, 0.9996], ["Ga", 0.3355, 0.1734, 0.0], ["Ga", 0.4978, 0.507, 0.0013], ["Ga", 0.6694, 0.839, 0.001], ["Ga", 0.5007, 0.0008, 0.9976], ["Ga", 0.6647, 0.3319, 0.9999], ["Ga", 0.8292, 0.6674, 0.0003], ["Ga", 0.8309, 0.1637, 0.0001], ["N", 0.1689, 0.6715, 0.0141], ["N", 0.3371, 0.0056, 0.0138], ["N", 0.1655, 0.1673, 0.0134], ["N", 0.3285, 0.5004, 0.0147], ["N", 0.4991, 0.8339, 0.0127], ["N", 0.5026, 0.3412, 0.0135], ["N", 0.6674, 0.6719, 0.0144], ["N", 0.836, 0.0011, 0.0148], ["N", 0.6648, 0.1657, 0.0135], ["N", 0.8314, 0.5015, 0.0139], ["N", 0.9994, 0.8314, 0.0131], ["N", 0.9987, 0.335, 0.012], ["Ga", 0.1675, 0.6677, 0.0559], ["Ga", 0.3346, 0.0009, 0.0555], ["Ga", 0.1666, 0.1667, 0.0554], ["Ga", 0.3323, 0.5, 0.0561], ["Ga", 0.4997, 0.8337, 0.0552], ["Ga", 0.5005, 0.3343, 0.0557], ["Ga", 0.6671, 0.6676, 0.0562], ["Ga", 0.8341, 0.0001, 0.0561], ["Ga", 0.666, 0.166, 0.0554], ["Ga", 0.8328, 0.5002, 0.0558], ["Ga", 0.0001, 0.8331, 0.0555], ["Ga", 0.0001, 0.3332, 0.0551], ["N", 0.0, 0.5, 0.0696], ["N", 0.1667, 0.8333, 0.0696], ["N", 0.0, 0.0, 0.0696], ["N", 0.1667, 0.3333, 0.0696], ["N", 0.3333, 0.6667, 0.0696], ["N", 0.3333, 0.1667, 0.0696], ["N", 0.5, 0.5, 0.0696], ["N", 0.6667, 0.8333, 0.0696], ["N", 0.5, 0.0, 0.0696], ["N", 0.6667, 0.3333, 0.0696], ["N", 0.8333, 0.6667, 0.0696], ["N", 0.8333, 0.1667, 0.0696], ["Ga", 0.0, 0.5, 0.1117], ["Ga", 0.1667, 0.8333, 0.1117], ["Ga", 0.0, 0.0, 0.1117], ["Ga", 0.1667, 0.3333, 0.1117], ["Ga", 0.3333, 0.6667, 0.1117], ["Ga", 0.3333, 0.1667, 0.1117], ["Ga", 0.5, 0.5, 0.1117], ["Ga", 0.6667, 0.8333, 0.1117], ["Ga", 0.5, 0.0, 0.1117], ["Ga", 0.6667, 0.3333, 0.1117], ["Ga", 0.8333, 0.6667, 0.1117], ["Ga", 0.8333, 0.1667, 0.1117], ["N", 0.1667, 0.6667, 0.1255], ["N", 0.3333, 1.0, 0.1255], ["N", 0.1667, 0.1667, 0.1255], ["N", 0.3333, 0.5, 0.1255], ["N", 0.5, 0.8333, 0.1255], ["N", 0.5, 0.3333, 0.1255], ["N", 0.6667, 0.6667, 0.1255], ["N", 0.8333, 1.0, 0.1255], ["N", 0.6667, 0.1667, 0.1255], ["N", 0.8333, 0.5, 0.1255], ["N", 0.0, 0.8333, 0.1255], ["N", 1.0, 0.3333, 0.1255], ["Ga", 0.1667, 0.6667, 0.1676], ["Ga", 0.3333, 1.0, 0.1676], ["Ga", 0.1667, 0.1667, 0.1676], ["Ga", 0.3333, 0.5, 0.1676], ["Ga", 0.5, 0.8333, 0.1676], ["Ga", 0.5, 0.3333, 0.1676], ["Ga", 0.6667, 0.6667, 0.1676], ["Ga", 0.8333, 1.0, 0.1676], ["Ga", 0.6667, 0.1667, 0.1676], ["Ga", 0.8333, 0.5, 0.1676], ["Ga", 0.0, 0.8333, 0.1676], ["Ga", 1.0, 0.3333, 0.1676], ["N", 0.0, 0.5, 0.1813], ["N", 0.1667, 0.8333, 0.1813], ["N", 0.0, 0.0, 0.1813], ["N", 0.1667, 0.3333, 0.1813], ["N", 0.3333, 0.6667, 0.1813], ["N", 0.3333, 0.1667, 0.1813], ["N", 0.5, 0.5, 0.1813], ["N", 0.6667, 0.8333, 0.1813], ["N", 0.5, 0.0, 0.1813], ["N", 0.6667, 0.3333, 0.1813], ["N", 0.8333, 0.6667, 0.1813], ["N", 0.8333, 0.1667, 0.1813], ["Ga", 0.0, 0.5, 0.2234], ["Ga", 0.1667, 0.8333, 0.2234], ["Ga", 0.0, 0.0, 0.2234], ["Ga", 0.1667, 0.3333, 0.2234], ["Ga", 0.3333, 0.6667, 0.2234], ["Ga", 0.3333, 0.1667, 0.2234], ["Ga", 0.5, 0.5, 0.2234], ["Ga", 0.6667, 0.8333, 0.2234], ["Ga", 0.5, 0.0, 0.2234], ["Ga", 0.6667, 0.3333, 0.2234], ["Ga", 0.8333, 0.6667, 0.2234], ["Ga", 0.8333, 0.1667, 0.2234], ["N", 0.1667, 0.6667, 0.2372], ["N", 0.3333, 1.0, 0.2372], ["N", 0.1667, 0.1667, 0.2372], ["N", 0.3333, 0.5, 0.2372], ["N", 0.5, 0.8333, 0.2372], ["N", 0.5, 0.3333, 0.2372], ["N", 0.6667, 0.6667, 0.2372], ["N", 0.8333, 1.0, 0.2372], ["N", 0.6667, 0.1667, 0.2372], ["N", 0.8333, 0.5, 0.2372], ["N", 0.0, 0.8333, 0.2372], ["N", 1.0, 0.3333, 0.2372], ["H", 0.3333, 1.0, 0.2591], ["H", 0.1667, 0.1667, 0.2591], ["H", 0.3333, 0.5, 0.2591], ["H", 0.5, 0.8333, 0.2591], ["H", 0.6667, 0.6667, 0.2591], ["H", 0.6667, 0.1667, 0.2591], ["H", 0.8333, 0.5, 0.2591], ["H", 0.0, 0.8333, 0.2591], ["H", 1.0, 0.3333, 0.2591], ["O", 0.3482, 0.9941, 0.8517], ["O", 0.0518, 0.4194, 0.7722], ["B", 0.4616, 0.6914, 0.8815], ["B", 0.4983, 0.4772, 0.7481], ["O", 0.6908, 0.3402, 0.9606], ["O", 0.1512, 0.655, 0.7468], ["O", 0.7118, 0.5011, 0.9033], ["O", 0.0202, 0.3499, 0.8774], ["Hf", 0.8229, 0.9874, 0.6674], ["B", 0.5637, 0.437, 0.8969], ["O", 0.4114, 0.8303, 0.6732], ["O", 0.207, 0.5418, 0.8182], ["O", 0.5056, 0.1828, 0.8172], ["O", 0.235, 0.8393, 0.712], ["O", 0.1452, 0.9699, 0.8017], ["Hf", 0.324, 0.4988, 0.9368], ["O", 0.0031, 0.5537, 0.962], ["O", 0.6881, 0.8201, 0.6405], ["Hf", 0.1842, 0.3096, 0.741], ["O", 0.3153, 0.8354, 0.9066], ["Hf", 0.8671, 0.2158, 0.8524], ["O", 0.3001, 0.6478, 0.9593], ["Hf", 0.9627, 0.7935, 0.8262], ["O", 0.0248, 0.7332, 0.913], ["O", 0.9314, 0.4612, 0.9065], ["O", 0.7918, 0.1239, 0.642], ["Hf", 0.0221, 0.355, 0.6737], ["O", 0.8855, 0.8493, 0.7531], ["O", 0.688, 0.8633, 0.9599], ["O", 0.9784, 0.4652, 0.6406], ["O", 0.0016, 0.7876, 0.7015], ["O", 0.4522, 0.6389, 0.6797], ["O", 0.9838, 0.1572, 0.6853], ["Hf", 0.6303, 0.1479, 0.6711], ["O", 0.4817, 0.5264, 0.6412], ["Hf", 0.8621, 0.5475, 0.8703], ["O", 0.2009, 0.1347, 0.7522], ["Hf", 0.6913, 0.7795, 0.7782], ["Hf", 0.5492, 0.198, 0.8584], ["O", 0.0051, 0.0661, 0.8978], ["Hf", 0.3678, 0.0474, 0.9383], ["O", 0.4809, 0.0066, 0.6405], ["Hf", 0.9526, 0.4465, 0.7342], ["O", 0.7175, 0.5425, 0.6922], ["O", 0.5045, 0.1537, 0.6984], ["O", 0.6636, 0.9246, 0.7621], ["B", 0.2349, 0.7289, 0.7244], ["O", 0.3101, 0.606, 0.6392], ["B", 0.0203, 0.3102, 0.7923], ["O", 0.7147, 0.0003, 0.919], ["O", 0.1983, 0.0179, 0.6971], ["O", 0.0425, 0.9377, 0.861], ["B", 0.9943, 0.0323, 0.8698], ["O", 0.3989, 0.5752, 0.8658], ["O", 0.805, 0.7909, 0.9086], ["B", 0.741, 0.0016, 0.9477], ["B", 0.4036, 0.5836, 0.6521], ["B", 0.3953, 0.7236, 0.6897], ["O", 0.6244, 0.6125, 0.7491], ["Hf", 0.7716, 0.0793, 0.7353], ["O", 0.4918, 0.5672, 0.9641], ["Hf", 0.8236, 0.4981, 0.9402], ["O", 0.491, 0.8128, 0.8654], ["O", 0.998, 0.6729, 0.7999], ["O", 0.0982, 0.3925, 0.7142], ["O", 0.1678, 0.519, 0.9126], ["O", 0.4937, 0.9926, 0.9578], ["B", 0.0402, 0.4369, 0.8991], ["Hf", 0.5464, 0.9573, 0.8984], ["Hf", 0.394, 0.6807, 0.8293], ["O", 0.8184, 0.303, 0.6858], ["O", 0.8052, 0.6304, 0.6413], ["Hf", 0.0285, 0.0302, 0.7759], ["O", 0.9611, 0.1205, 0.7436], ["Hf", 0.6526, 0.6897, 0.9341], ["O", 0.6751, 0.3219, 0.6441], ["O", 0.1979, 0.3485, 0.9599], ["O", 0.7709, 0.3543, 0.8547], ["Hf", 0.8294, 0.6913, 0.7255], ["O", 0.8123, 0.1217, 0.9619], ["O", 0.2081, 0.0096, 0.9099], ["O", 0.495, 0.7166, 0.9104], ["O", 0.7963, 0.642, 0.8451], ["O", 0.9937, 0.976, 0.9609], ["O", 0.9195, 0.2758, 0.8122], ["O", 0.371, 0.467, 0.7527], ["O", 0.3903, 0.0532, 0.7611], ["Hf", 0.1419, 0.6321, 0.7905], ["O", 0.4973, 0.4867, 0.9138], ["Hf", 0.9999, 0.9181, 0.9228], ["O", 0.3102, 0.1755, 0.6421], ["Hf", 0.1722, 0.1559, 0.6702], ["O", 0.2027, 0.86, 0.9603], ["O", 0.2367, 0.8268, 0.6412], ["Hf", 0.6656, 0.6549, 0.6661], ["O", 0.5133, 0.3442, 0.8755], ["O", 0.0922, 0.2396, 0.7881], ["O", 0.5346, 0.6846, 0.8049], ["O", 0.8622, 0.8794, 0.8048], ["O", 0.1467, 0.3173, 0.6454], ["B", 0.3661, 0.8839, 0.6519], ["Hf", 0.167, 0.6944, 0.9358], ["O", 0.7855, 0.6428, 0.9594], ["Hf", 0.3796, 0.1647, 0.7287], ["O", 0.8642, 0.5547, 0.7436], ["Hf", 0.3477, 0.0091, 0.802], ["O", 0.2704, 0.276, 0.705], ["O", 0.7651, 0.8102, 0.6934], ["O", 0.9951, 0.003, 0.6445], ["O", 0.3256, 0.8084, 0.8039], ["O", 0.005, 0.5374, 0.6931], ["O", 0.6925, 0.0242, 0.6946], ["O", 0.3623, 0.1865, 0.9614], ["O", 0.3292, 0.6888, 0.7151], ["O", 0.6601, 0.0879, 0.8641], ["B", 0.1393, 0.8783, 0.7034], ["O", 0.7948, 0.2583, 0.744], ["Hf", 0.841, 0.4893, 0.6673], ["Hf", 0.1944, 0.8804, 0.8782], ["O", 0.0584, 0.7033, 0.8562], ["O", 0.9352, 0.0793, 0.8505], ["O", 0.506, 0.362, 0.7411], ["O", 0.5019, 0.1124, 0.9028]]}, "structure_after_r2scan": {"lattice_angstrom": [[9.567, 5.524, 0.0], [-9.567, 5.524, 0.0], [0.0, 0.0, 46.497]], "sites_fractional": [["Ga", 0.9987, 0.4944, 0.6023], ["Ga", 0.1751, 0.8335, 0.6044], ["Ga", 0.0015, 0.999, 0.6048], ["Ga", 0.1638, 0.3293, 0.6055], ["Ga", 0.3275, 0.6584, 0.6012], ["Ga", 0.3314, 0.1669, 0.6043], ["Ga", 0.4955, 0.4982, 0.6014], ["Ga", 0.6686, 0.8317, 0.6018], ["Ga", 0.4988, 0.002, 0.6006], ["Ga", 0.667, 0.3318, 0.6045], ["Ga", 0.8327, 0.6631, 0.6022], ["Ga", 0.8286, 0.1602, 0.6031], ["N", 0.1642, 0.6634, 0.5892], ["N", 0.3322, 0.0022, 0.5887], ["N", 0.1643, 0.1654, 0.5899], ["N", 0.3281, 0.4921, 0.5884], ["N", 0.4981, 0.8306, 0.5902], ["N", 0.5012, 0.3334, 0.5906], ["N", 0.6654, 0.6631, 0.5887], ["N", 0.8352, 0.9972, 0.5891], ["N", 0.6661, 0.1668, 0.589], ["N", 0.8324, 0.4966, 0.5893], ["N", 0.004, 0.8316, 0.5916], ["N", 0.9975, 0.3267, 0.5899], ["Ga", 0.1658, 0.6665, 0.5474], ["Ga", 0.3324, 0.0007, 0.5473], ["Ga", 0.1662, 0.167, 0.5482], ["Ga", 0.3318, 0.4978, 0.547], ["Ga", 0.4999, 0.833, 0.5475], ["Ga", 0.5002, 0.3328, 0.5481], ["Ga", 0.6666, 0.6661, 0.5471], ["Ga", 0.8346, 0.0004, 0.5475], ["Ga", 0.6673, 0.1675, 0.5473], ["Ga", 0.8329, 0.4991, 0.5476], ["Ga", 0.0013, 0.8339, 0.5485], ["Ga", 0.0003, 0.3321, 0.548], ["N", 0.0, 0.5, 0.5338], ["N", 0.1667, 0.8333, 0.5338], ["N", 0.0, 0.0, 0.5338], ["N", 0.1667, 0.3333, 0.5338], ["N", 0.3333, 0.6667, 0.5338], ["N", 0.3333, 0.1667, 0.5338], ["N", 0.5, 0.5, 0.5338], ["N", 0.6667, 0.8333, 0.5338], ["N", 0.5, 0.0, 0.5338], ["N", 0.6667, 0.3333, 0.5338], ["N", 0.8333, 0.6667, 0.5338], ["N", 0.8333, 0.1667, 0.5338], ["Ga", 0.0, 0.5, 0.4917], ["Ga", 0.1667, 0.8333, 0.4917], ["Ga", 0.0, 0.0, 0.4917], ["Ga", 0.1667, 0.3333, 0.4917], ["Ga", 0.3333, 0.6667, 0.4917], ["Ga", 0.3333, 0.1667, 0.4917], ["Ga", 0.5, 0.5, 0.4917], ["Ga", 0.6667, 0.8333, 0.4917], ["Ga", 0.5, 0.0, 0.4917], ["Ga", 0.6667, 0.3333, 0.4917], ["Ga", 0.8333, 0.6667, 0.4917], ["Ga", 0.8333, 0.1667, 0.4917], ["N", 0.1667, 0.6667, 0.4779], ["N", 0.3333, 1.0, 0.4779], ["N", 0.1667, 0.1667, 0.4779], ["N", 0.3333, 0.5, 0.4779], ["N", 0.5, 0.8333, 0.4779], ["N", 0.5, 0.3333, 0.4779], ["N", 0.6667, 0.6667, 0.4779], ["N", 0.8333, 1.0, 0.4779], ["N", 0.6667, 0.1667, 0.4779], ["N", 0.8333, 0.5, 0.4779], ["N", 0.0, 0.8333, 0.4779], ["N", 1.0, 0.3333, 0.4779], ["Ga", 0.1667, 0.6667, 0.4359], ["Ga", 0.3333, 1.0, 0.4359], ["Ga", 0.1667, 0.1667, 0.4359], ["Ga", 0.3333, 0.5, 0.4359], ["Ga", 0.5, 0.8333, 0.4359], ["Ga", 0.5, 0.3333, 0.4359], ["Ga", 0.6667, 0.6667, 0.4359], ["Ga", 0.8333, 1.0, 0.4359], ["Ga", 0.6667, 0.1667, 0.4359], ["Ga", 0.8333, 0.5, 0.4359], ["Ga", 0.0, 0.8333, 0.4359], ["Ga", 1.0, 0.3333, 0.4359], ["N", 0.0, 0.5, 0.4221], ["N", 0.1667, 0.8333, 0.4221], ["N", 0.0, 0.0, 0.4221], ["N", 0.1667, 0.3333, 0.4221], ["N", 0.3333, 0.6667, 0.4221], ["N", 0.3333, 0.1667, 0.4221], ["N", 0.5, 0.5, 0.4221], ["N", 0.6667, 0.8333, 0.4221], ["N", 0.5, 0.0, 0.4221], ["N", 0.6667, 0.3333, 0.4221], ["N", 0.8333, 0.6667, 0.4221], ["N", 0.8333, 0.1667, 0.4221], ["Ga", 0.0, 0.5, 0.38], ["Ga", 0.1667, 0.8333, 0.38], ["Ga", 0.0, 0.0, 0.38], ["Ga", 0.1667, 0.3333, 0.38], ["Ga", 0.3333, 0.6667, 0.38], ["Ga", 0.3333, 0.1667, 0.38], ["Ga", 0.5, 0.5, 0.38], ["Ga", 0.6667, 0.8333, 0.38], ["Ga", 0.5, 0.0, 0.38], ["Ga", 0.6667, 0.3333, 0.38], ["Ga", 0.8333, 0.6667, 0.38], ["Ga", 0.8333, 0.1667, 0.38], ["N", 0.1667, 0.6667, 0.3662], ["N", 0.3333, 1.0, 0.3662], ["N", 0.1667, 0.1667, 0.3662], ["N", 0.3333, 0.5, 0.3662], ["N", 0.5, 0.8333, 0.3662], ["N", 0.5, 0.3333, 0.3662], ["N", 0.6667, 0.6667, 0.3662], ["N", 0.8333, 1.0, 0.3662], ["N", 0.6667, 0.1667, 0.3662], ["N", 0.8333, 0.5, 0.3662], ["N", 0.0, 0.8333, 0.3662], ["N", 1.0, 0.3333, 0.3662], ["H", 0.3333, 1.0, 0.3443], ["H", 0.1667, 0.1667, 0.3443], ["H", 0.3333, 0.5, 0.3443], ["H", 0.5, 0.8333, 0.3443], ["H", 0.6667, 0.6667, 0.3443], ["H", 0.6667, 0.1667, 0.3443], ["H", 0.8333, 0.5, 0.3443], ["H", 0.0, 0.8333, 0.3443], ["H", 1.0, 0.3333, 0.3443], ["Ga", 0.0018, 0.5072, 0.0015], ["Ga", 0.172, 0.8403, 0.0006], ["Ga", 0.0008, 0.0003, 0.9999], ["Ga", 0.1678, 0.3338, 0.9992], ["Ga", 0.3328, 0.6666, 0.9997], ["Ga", 0.3365, 0.1736, 0.0006], ["Ga", 0.4989, 0.5083, 0.0015], ["Ga", 0.6706, 0.8398, 0.0014], ["Ga", 0.5012, 0.0008, 0.9981], ["Ga", 0.6654, 0.3319, 0.0005], ["Ga", 0.8299, 0.6674, 0.0006], ["Ga", 0.8317, 0.1642, 0.0004], ["N", 0.1699, 0.672, 0.0142], ["N", 0.3377, 0.0057, 0.0141], ["N", 0.1666, 0.168, 0.0136], ["N", 0.3294, 0.501, 0.0149], ["N", 0.4998, 0.8338, 0.013], ["N", 0.5036, 0.3423, 0.0137], ["N", 0.6686, 0.6729, 0.0146], ["N", 0.8372, 0.0018, 0.0152], ["N", 0.6656, 0.1658, 0.0139], ["N", 0.8322, 0.5019, 0.0143], ["N", 0.0005, 0.8314, 0.0134], ["N", 0.9997, 0.336, 0.0121], ["Ga", 0.1677, 0.6678, 0.0559], ["Ga", 0.3346, 0.0009, 0.0556], ["Ga", 0.1666, 0.1669, 0.0555], ["Ga", 0.3324, 0.5001, 0.0561], ["Ga", 0.4996, 0.8336, 0.0553], ["Ga", 0.5007, 0.3346, 0.0557], ["Ga", 0.6671, 0.6677, 0.0562], ["Ga", 0.8342, 0.0002, 0.0563], ["Ga", 0.666, 0.166, 0.0556], ["Ga", 0.8329, 0.5003, 0.056], ["Ga", 0.0001, 0.833, 0.0555], ["Ga", 0.0002, 0.3334, 0.0551], ["N", 0.0, 0.5, 0.0696], ["N", 0.1667, 0.8333, 0.0696], ["N", 0.0, 0.0, 0.0696], ["N", 0.1667, 0.3333, 0.0696], ["N", 0.3333, 0.6667, 0.0696], ["N", 0.3333, 0.1667, 0.0696], ["N", 0.5, 0.5, 0.0696], ["N", 0.6667, 0.8333, 0.0696], ["N", 0.5, 0.0, 0.0696], ["N", 0.6667, 0.3333, 0.0696], ["N", 0.8333, 0.6667, 0.0696], ["N", 0.8333, 0.1667, 0.0696], ["Ga", 0.0, 0.5, 0.1117], ["Ga", 0.1667, 0.8333, 0.1117], ["Ga", 0.0, 0.0, 0.1117], ["Ga", 0.1667, 0.3333, 0.1117], ["Ga", 0.3333, 0.6667, 0.1117], ["Ga", 0.3333, 0.1667, 0.1117], ["Ga", 0.5, 0.5, 0.1117], ["Ga", 0.6667, 0.8333, 0.1117], ["Ga", 0.5, 0.0, 0.1117], ["Ga", 0.6667, 0.3333, 0.1117], ["Ga", 0.8333, 0.6667, 0.1117], ["Ga", 0.8333, 0.1667, 0.1117], ["N", 0.1667, 0.6667, 0.1255], ["N", 0.3333, 1.0, 0.1255], ["N", 0.1667, 0.1667, 0.1255], ["N", 0.3333, 0.5, 0.1255], ["N", 0.5, 0.8333, 0.1255], ["N", 0.5, 0.3333, 0.1255], ["N", 0.6667, 0.6667, 0.1255], ["N", 0.8333, 1.0, 0.1255], ["N", 0.6667, 0.1667, 0.1255], ["N", 0.8333, 0.5, 0.1255], ["N", 0.0, 0.8333, 0.1255], ["N", 1.0, 0.3333, 0.1255], ["Ga", 0.1667, 0.6667, 0.1676], ["Ga", 0.3333, 1.0, 0.1676], ["Ga", 0.1667, 0.1667, 0.1676], ["Ga", 0.3333, 0.5, 0.1676], ["Ga", 0.5, 0.8333, 0.1676], ["Ga", 0.5, 0.3333, 0.1676], ["Ga", 0.6667, 0.6667, 0.1676], ["Ga", 0.8333, 1.0, 0.1676], ["Ga", 0.6667, 0.1667, 0.1676], ["Ga", 0.8333, 0.5, 0.1676], ["Ga", 0.0, 0.8333, 0.1676], ["Ga", 1.0, 0.3333, 0.1676], ["N", 0.0, 0.5, 0.1813], ["N", 0.1667, 0.8333, 0.1813], ["N", 0.0, 0.0, 0.1813], ["N", 0.1667, 0.3333, 0.1813], ["N", 0.3333, 0.6667, 0.1813], ["N", 0.3333, 0.1667, 0.1813], ["N", 0.5, 0.5, 0.1813], ["N", 0.6667, 0.8333, 0.1813], ["N", 0.5, 0.0, 0.1813], ["N", 0.6667, 0.3333, 0.1813], ["N", 0.8333, 0.6667, 0.1813], ["N", 0.8333, 0.1667, 0.1813], ["Ga", 0.0, 0.5, 0.2234], ["Ga", 0.1667, 0.8333, 0.2234], ["Ga", 0.0, 0.0, 0.2234], ["Ga", 0.1667, 0.3333, 0.2234], ["Ga", 0.3333, 0.6667, 0.2234], ["Ga", 0.3333, 0.1667, 0.2234], ["Ga", 0.5, 0.5, 0.2234], ["Ga", 0.6667, 0.8333, 0.2234], ["Ga", 0.5, 0.0, 0.2234], ["Ga", 0.6667, 0.3333, 0.2234], ["Ga", 0.8333, 0.6667, 0.2234], ["Ga", 0.8333, 0.1667, 0.2234], ["N", 0.1667, 0.6667, 0.2372], ["N", 0.3333, 1.0, 0.2372], ["N", 0.1667, 0.1667, 0.2372], ["N", 0.3333, 0.5, 0.2372], ["N", 0.5, 0.8333, 0.2372], ["N", 0.5, 0.3333, 0.2372], ["N", 0.6667, 0.6667, 0.2372], ["N", 0.8333, 1.0, 0.2372], ["N", 0.6667, 0.1667, 0.2372], ["N", 0.8333, 0.5, 0.2372], ["N", 0.0, 0.8333, 0.2372], ["N", 1.0, 0.3333, 0.2372], ["H", 0.3333, 1.0, 0.2591], ["H", 0.1667, 0.1667, 0.2591], ["H", 0.3333, 0.5, 0.2591], ["H", 0.5, 0.8333, 0.2591], ["H", 0.6667, 0.6667, 0.2591], ["H", 0.6667, 0.1667, 0.2591], ["H", 0.8333, 0.5, 0.2591], ["H", 0.0, 0.8333, 0.2591], ["H", 1.0, 0.3333, 0.2591], ["O", 0.354, 0.0021, 0.8528], ["O", 0.055, 0.4298, 0.7741], ["B", 0.462, 0.694, 0.8825], ["B", 0.504, 0.4815, 0.749], ["O", 0.6927, 0.3392, 0.9614], ["O", 0.1633, 0.6657, 0.7485], ["O", 0.7153, 0.5051, 0.9039], ["O", 0.0188, 0.3478, 0.8785], ["Hf", 0.8282, 0.9926, 0.6676], ["B", 0.5676, 0.4412, 0.8974], ["O", 0.4104, 0.8384, 0.6742], ["O", 0.2095, 0.5488, 0.8203], ["O", 0.5126, 0.1888, 0.818], ["O", 0.2433, 0.851, 0.7141], ["O", 0.151, 0.9791, 0.8032], ["Hf", 0.3257, 0.4998, 0.9371], ["O", 0.0021, 0.5558, 0.9625], ["O", 0.6959, 0.8241, 0.6408], ["Hf", 0.1909, 0.3141, 0.7411], ["O", 0.3178, 0.8402, 0.9076], ["Hf", 0.8677, 0.2184, 0.8528], ["O", 0.2976, 0.6465, 0.9598], ["Hf", 0.9666, 0.8014, 0.8273], ["O", 0.0269, 0.738, 0.913], ["O", 0.9404, 0.4705, 0.9075], ["O", 0.7887, 0.1203, 0.6417], ["Hf", 0.0291, 0.3641, 0.6748], ["O", 0.8903, 0.8541, 0.7538], ["O", 0.6904, 0.8661, 0.9606], ["O", 0.9857, 0.4746, 0.6414], ["O", 0.0089, 0.7929, 0.7028], ["O", 0.4589, 0.6514, 0.6803], ["O", 0.9887, 0.1642, 0.6854], ["Hf", 0.6342, 0.1495, 0.6713], ["O", 0.4852, 0.5343, 0.6419], ["Hf", 0.8685, 0.5545, 0.8712], ["O", 0.2071, 0.1394, 0.7528], ["Hf", 0.6962, 0.7859, 0.7787], ["Hf", 0.5538, 0.2032, 0.8591], ["O", 0.0105, 0.0746, 0.899], ["Hf", 0.3704, 0.0485, 0.9389], ["O", 0.482, 0.0108, 0.6407], ["Hf", 0.9606, 0.4557, 0.736], ["O", 0.7245, 0.5496, 0.6929], ["O", 0.5123, 0.1566, 0.6995], ["O", 0.6737, 0.9355, 0.7633], ["B", 0.2469, 0.7417, 0.7263], ["O", 0.3161, 0.6171, 0.6399], ["B", 0.0239, 0.3165, 0.793], ["O", 0.7157, 0.0028, 0.9197], ["O", 0.2029, 0.0246, 0.6976], ["O", 0.0455, 0.9431, 0.8627], ["B", 0.9972, 0.0383, 0.8711], ["O", 0.4017, 0.5771, 0.867], ["O", 0.8076, 0.796, 0.9094], ["B", 0.7435, 0.0044, 0.9483], ["B", 0.4099, 0.5947, 0.6527], ["B", 0.4028, 0.7358, 0.6907], ["O", 0.6294, 0.6162, 0.7502], ["Hf", 0.7788, 0.0861, 0.7355], ["O", 0.4933, 0.5722, 0.9648], ["Hf", 0.8221, 0.4967, 0.9407], ["O", 0.4895, 0.8148, 0.8663], ["O", 0.0042, 0.6811, 0.8013], ["O", 0.1037, 0.3994, 0.7154], ["O", 0.1727, 0.5207, 0.9126], ["O", 0.4967, 0.9946, 0.9586], ["B", 0.0439, 0.4396, 0.8996], ["Hf", 0.5485, 0.9607, 0.8989], ["Hf", 0.3987, 0.6833, 0.8304], ["O", 0.8233, 0.3057, 0.685], ["O", 0.808, 0.6332, 0.6417], ["Hf", 0.0341, 0.0365, 0.7765], ["O", 0.9666, 0.1248, 0.7437], ["Hf", 0.6547, 0.6929, 0.9345], ["O", 0.6783, 0.3248, 0.6444], ["O", 0.201, 0.3504, 0.9603], ["O", 0.776, 0.3597, 0.8566], ["Hf", 0.8352, 0.6966, 0.7264], ["O", 0.8174, 0.1247, 0.9623], ["O", 0.211, 0.0129, 0.9109], ["O", 0.4961, 0.7197, 0.9114], ["O", 0.8024, 0.6492, 0.8465], ["O", 0.9951, 0.9737, 0.9616], ["O", 0.9226, 0.2784, 0.8129], ["O", 0.3763, 0.4702, 0.754], ["O", 0.3962, 0.0597, 0.7622], ["Hf", 0.1492, 0.6417, 0.7922], ["O", 0.5015, 0.4894, 0.9148], ["Hf", 0.003, 0.9227, 0.9231], ["O", 0.3157, 0.1808, 0.6425], ["Hf", 0.178, 0.163, 0.6703], ["O", 0.2056, 0.859, 0.9607], ["O", 0.2363, 0.8335, 0.6419], ["Hf", 0.6704, 0.66, 0.6668], ["O", 0.5157, 0.3477, 0.8763], ["O", 0.0957, 0.2464, 0.7879], ["O", 0.5418, 0.693, 0.8057], ["O", 0.8663, 0.8852, 0.8054], ["O", 0.1531, 0.3252, 0.6459], ["B", 0.3663, 0.8897, 0.6523], ["Hf", 0.165, 0.6931, 0.9357], ["O", 0.7847, 0.6411, 0.9601], ["Hf", 0.3858, 0.1682, 0.7294], ["O", 0.8727, 0.5641, 0.7455], ["Hf", 0.353, 0.0161, 0.8032], ["O", 0.2768, 0.2827, 0.7052], ["O", 0.7709, 0.8163, 0.6937], ["O", 0.0011, 0.0095, 0.6448], ["O", 0.332, 0.8161, 0.8059], ["O", 0.006, 0.5397, 0.6943], ["O", 0.6971, 0.0278, 0.695], ["O", 0.3643, 0.1866, 0.9621], ["O", 0.3439, 0.7047, 0.7169], ["O", 0.6622, 0.0912, 0.8647], ["B", 0.146, 0.8855, 0.7043], ["O", 0.8039, 0.2656, 0.7443], ["Hf", 0.8442, 0.4927, 0.6677], ["Hf", 0.1992, 0.8869, 0.8788], ["O", 0.0644, 0.71, 0.857], ["O", 0.9347, 0.0814, 0.8518], ["O", 0.5111, 0.3656, 0.7418], ["O", 0.5055, 0.1161, 0.9036]]}, "definitions": "The barrier for holes is the channel's valence edge less the insulator's, and that for electrons is the insulator's conduction edge less the channel's. By our own rule, the glass's valence edge passes over one filled level for every 20 anions, which in oxides usually puts it 0.2 to 0.7 eV under the highest, and with nitrogen can put it further. Its conduction edge passes over up to as many empty levels that are spread over fewer than ten atoms.", "run_times": ["r²SCAN and HSE06 on the channel's crystal (4 atoms): 11 s on 16 vCPUs (Intel Xeon).", "melt, quench and vibrations of the glass with PET-MAD, 6 runs (114 atoms): 2,538 to 2,713 s each on 4 vCPUs (AMD EPYC).", "r²SCAN relaxation of the glass in the DFT code, 6 runs (114 atoms): 170 to 969 s each on 16 vCPUs (AMD EPYC, Intel Xeon).", "levels of the glass in the DFT code, once with HSE06 and twice with dielectric-dependent PBE0, 6 runs (114 atoms): 505 to 909 s each on 16 vCPUs (AMD EPYC, Intel Xeon).", "melt and quench of the insulator on the channel with PET-MAD, 10 runs (291 atoms): 1,188 to 1,873 s each on 16 vCPUs (AMD EPYC).", "r²SCAN relaxation of the stack in the DFT code, 10 runs (381 atoms): 717 to 1,431 s each on 16 vCPUs (Intel Xeon)."]}